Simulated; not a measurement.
{"formula": "MnCoRhAl", "space_group": "F-43m", "property": "magnetic moments under pressure", "method": {"name": "r²SCAN, from cells of slightly less and more volume with the shape and atoms relaxed, at 0 K", "program": "dft", "known_error": "In our tests of r²SCAN on three strongly magnetic metals, the net moment's fall with pressure was within 12% of the measured one in two of them, but three times too small in YFe₂, and in 29 crystals whose d ln m/d ln V was 1 or more, another meta-GGA found no magnetic order in half, and typically differed by a factor of two in the rest."}, "notes": ["The remaining notes are on the crystal's structure and ground state.", "r²SCAN puts the magnetic metals Cr, Fe and Co too low in energy beside many of their compounds, so one that has been made can seem unstable, most of all where that element is among its competing phases.", "r²SCAN can give a metal moments that are too large, or that the real one lacks, and can choose the wrong order."], "caution": "The crystal's structure or ground state is in some doubt; see the notes after the results.", "values": {"log_moment_slope_with_log_volume": 0.74, "hydrostatic_bulk_modulus_GPa": 167}, "structure": {"cell": {"a": 5.913}, "sites": [["Mn", "4a", 0, 0, 0], ["Co", "4c", 0.25, 0.25, 0.25], ["Rh", "4d", 0.75, 0.75, 0.75], ["Al", "4b", 0.5, 0.5, 0.5]], "relaxed_in": "r²SCAN", "starting_structure": "a calculated one from the Open Quantum Materials Database"}, "ground_state": {"method": "r²SCAN", "program": "dft", "energy_above_hull_meV_per_atom": 104, "magnetic_order": "antiferromagnetic", "kind_of_order_is_decided_in_this_method": false}, "notes_on_the_results": {"notes": ["With 2% less and more volume (steps of 0.02 in ln V), and the shape and atoms relaxed, in the same magnetic order, the pressure changes by +3.49 and −3.18 GPa, which is a bulk modulus of 167 GPa.", "The integral of the spin density's size, which is 1.44 μB per atom, changes by −1.49% when squeezed and by +1.45% when stretched, so d ln m/d ln V is 0.74.", "The remaining notes are on the crystal's structure and ground state.", "The magnetic order is undecided, since the lowest states are too close to rank with confidence.", "In its magnetic order, a distortion strains the crystal by up to 0.4% and shifts atoms by up to 0.03 Å, which is averaged out in the structure that is given."]}, "run_times": {"this_property": ["r²SCAN relaxation in a fixed cell, 5 runs (8 atoms, 864 k-points, spin-polarised): from 12 s (1 step) to 54 s (5 steps) on 16 vCPUs, summing to 2.5 min."]}}